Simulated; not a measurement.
{"formula": "TaMo3B2C2", "space_group": "Amm2", "property": "electric field gradients and quadrupole couplings", "method": {"name": "r²SCAN", "program": "dft", "known_error": "In our tests on 74 crystals, 83 quadrupole couplings of various elements lay typically 10% from the measured ones, and within 25% four times in five, though small ones can be far off."}, "notes": ["The gradients are for atoms at rest. Vzz is the tensor's principal value of largest size. A coupling is the size of eQVzz/h, for the isotope's tabulated quadrupole moment Q (Stone, IAEA, INDC(NDS)-0833, 2021). A site's number counts its element's sites in the structure's order.", "Spin–orbit coupling is left out, which can move the gradients at and beside Ta. In our tests it moved some heavy elements' by next to nothing, and Bi's in Bi₂Se₃ by over half."], "values": {"sites": {"Ta": {"Vzz_1e21_V_per_m2": 22.6, "asymmetry": 0.01, "isotope": "181Ta", "quadrupole_coupling_size_MHz": 1730, "highest_NQR_line_MHz": 371}, "Mo1": {"Vzz_1e21_V_per_m2": -8.85, "asymmetry": 0.25, "isotope": "95Mo", "quadrupole_coupling_size_MHz": 4.71, "highest_NQR_line_MHz": 1.4}, "Mo2": {"Vzz_1e21_V_per_m2": -4.07, "asymmetry": 0.43, "isotope": "95Mo", "quadrupole_coupling_size_MHz": 2.17, "highest_NQR_line_MHz": 0.628}, "Mo3": {"Vzz_1e21_V_per_m2": 2.14, "asymmetry": 0.05, "isotope": "95Mo", "quadrupole_coupling_size_MHz": 1.14, "highest_NQR_line_MHz": 0.341}, "B1": {"Vzz_1e21_V_per_m2": -0.34, "asymmetry": 0.57, "Vzz_axis": "along b", "isotope": "11B", "quadrupole_coupling_size_MHz": 0.333, "highest_NQR_line_MHz": 0.175}, "B2": {"Vzz_1e21_V_per_m2": -0.37, "asymmetry": 0.1, "Vzz_axis": "along b", "isotope": "11B", "quadrupole_coupling_size_MHz": 0.368, "highest_NQR_line_MHz": 0.184}, "C1": {"Vzz_1e21_V_per_m2": -0.77, "asymmetry": 0.04}, "C2": {"Vzz_1e21_V_per_m2": 1.03, "asymmetry": 0.01}}}, "structure": {"cell": {"a": 3.093, "b": 3.117, "c": 17.464}, "sites": [["Ta", "2a", 0, 0, 0], ["Mo", "2a", 0, 0, 0.244], ["Mo", "2b", 0.5, 0, 0.3847], ["Mo", "2b", 0.5, 0, 0.6336], ["B", "2a", 0, 0, 0.8452], ["B", "2b", 0.5, 0, 0.7871], ["C", "2a", 0, 0, 0.1256], ["C", "2b", 0.5, 0, 0.5084]], "relaxed_in": "r²SCAN", "starting_structure": "a calculated one from the Materials Project"}, "ground_state": {"method": "r²SCAN", "program": "dft", "energy_above_hull_meV_per_atom": 34, "magnetic_order": "none"}, "notes_on_the_results": {"notes": ["By Löwdin's projections, B1's p orbital along the axis of Vzz holds 0.91 electrons, and the two across it 0.85 each on average; B2's p orbital along the axis of Vzz holds 0.91 electrons, and the two across it 0.84 each on average. These counts move charge from anions to cations, so they compare only between sites with like neighbours, and to about 0.03 electron. In our tests an imbalance of under 0.2 electron followed the gradient poorly.", "At Ta, Mo1, Mo2, Mo3, C1 and C2, a coarser mesh of k-points may change the gradient by up to a quarter, or by 0.04 × 10²¹ V/m² where it is small."]}, "run_times": {"this_property": ["r²SCAN single point with electric field gradients, 2 runs (8 atoms): 16 s (2,304 k-points) and 22 s (4,680 k-points) on 16 vCPUs (AMD EPYC).", "r²SCAN single point (8 atoms, 1,056 k-points): 36 s on 4 vCPUs (AMD EPYC).", "Together these used 13 vCPU-minutes."]}}